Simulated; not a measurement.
{"formula": "K3GaO3", "space_group": "C2/m", "property": "lattice thermal conductivity", "of": {"temperature_K": 600}, "method": {"name": "the phonons' Boltzmann equation with three-phonon, four-phonon and isotope scattering, and wave-like tunnelling between branches, on forces from r²SCAN", "program": "The DFT code, phono3py 4.13 and FourPhonon 1.3, with our own scripts for the force constants", "known_error": "In our tests near 300 K, some in PBEsol, crystals that were too anharmonic for this method or had imaginary modes came out at 0.3 to 4 times the measured value."}, "notes": ["The crystal is taken as perfectly ordered, and any mixing of its elements on one kind of site, as in a solid solution, would usually lower the conductivity, and greatly if their masses differ widely.", "An element's sites are numbered in the order in which the structure lists them.", "Wavevectors q are in the reciprocal axes of the conventional cell. After ≡ comes the shortest equivalent one.", "The remaining notes are on the crystal's structure and ground state.", "The gap in r²SCAN is typically 20 to 30% too narrow, by our tests."], "caution": "Some of these results are doubtful; see the notes after them.", "structure": {"cell": {"a": 7.108, "b": 11.042, "c": 6.453, "beta": 101.98}, "sites": [["K", "4g", 0, 0.1918, 0], ["K", "4h", 0, 0.2593, 0.5], ["K", "4i", 0.3735, 0, 0.1481], ["Ga", "4i", 0.1706, 0, 0.6471], ["O", "4i", 0.0978, 0, 0.3427], ["O", "8j", 0.2074, 0.3632, 0.2342]], "relaxed_in": "r²SCAN", "starting_structure": "a calculated one from the Materials Project"}, "values": {"conductivity_W_per_m_K": null}, "ground_state": {"method": "r²SCAN", "program": "dft", "energy_above_hull_meV_per_atom": 0, "magnetic_order": "none"}, "notes_on_the_results": {"notes": ["The conductivity isn't settled, since at 600 K the calculated widths of its phonons are on average 14.2% of their frequencies, and we trust this perturbation theory only up to 8%. The fitted force constants give no imaginary phonon.", "The solution itself came to 0.92 W/(m K), as a mean over directions. That and the figures below may be far off, and count as no values. In our tests, crystals that were too anharmonic mostly came out at 0.4 to 0.9 times their measured conductivities, but CuI at 4 times. The force constants were fitted to the forces in 100 randomly displaced supercells, with Born charges found by perturbation theory with r²SCAN.", "By direction, the solution came to 1.10 W/(m K) along a, 0.77 along b and 0.84 along c, and its principal values are 0.77, 0.82 and 1.18. The lowest lies along b.", "The heat capacity is 2.25 MJ/(m³ K). In displacements as large as classical thermal motion's, the cubic forces are 30% of the harmonic ones. The strongest bonds set that figure, which says little of a loosely held atom. Over all the modes, most of which carry little heat, the phonons' widths are on average 14.2% of their frequencies. Four-phonon collisions make 26% of the scattering of those that carry the heat.", "Half of the heat is carried by phonons below 49 cm⁻¹, and nine tenths below 314, in a spectrum that reaches 670 and whose widest gap runs from 360 to 439. Half is carried by free paths of over 3.4 nm, in modes that hold 0.97% of the heat capacity. Half is carried by phonons that are faster than 2.5 km/s, and half by those that live longer than 1.2 ps. These medians follow whichever modes still carry the heat, so more scattering can raise them.", "By frequency, in steps of 100 cm⁻¹ from zero, the shares of the heat are 75, 11, 3, 3, 1 and 4%, with 3% above 600. By branch, counted from the lowest at each wavevector, the first 6 carry 21, 25, 20, 4, 3 and 2%, and the other 36 together 26%.", "These are the 8 modes with the largest shares of the heat on this mesh of 630 wavevectors, each with its number of equivalent wavevectors, its frequency, speed and lifetime, and their joint share: branch 3 at q = (0, 0, 1/9), ×2, 26 cm⁻¹, 4.6 km/s, 7.7 ps, 3.0%; branch 3 at q = (0, 1/5, 0), ×2, 27 cm⁻¹, 4.4 km/s, 7.5 ps, 2.9%; branch 1 at q = (0, 1/5, 1/9), ×4, 20 cm⁻¹, 3.0 km/s, 8.2 ps, 2.6%; branch 2 at q = (0, 0, 1/9), ×2, 18 cm⁻¹, 3.4 km/s, 11 ps, 2.3%; branch 3 at q = (1/7, 0, 0), ×2, 36 cm⁻¹, 5.2 km/s, 3.6 ps, 2.2%; branch 3 at q = (1/7, 1/5, 0), ×4, 42 cm⁻¹, 4.7 km/s, 2.2 ps, 1.7%; branch 3 at q = (0, 1/5, 1/9), ×4, 37 cm⁻¹, 4.3 km/s, 2.6 ps, 1.7%; branch 2 at q = (0, 1/5, 1/9), ×4, 22 cm⁻¹, 2.6 km/s, 6.7 ps, 1.5%. The modes nearest Γ also stand for the longer waves that the mesh misses, so their shares, and those of the lowest frequencies, depend on the mesh. The four-phonon rates are sampled at random, so the lifetime and share of a mode that is scattered mostly that way can be far off.", "It would be 22% higher without four-phonon scattering, the same with one isotope of each element, and the same by relaxation times, which treat every collision as resisting the flow. Tunnelling between modes gives 48% of it, or 0.44 W/(m K), which is left out of the shares of the heat above. Our own correction for the longest sound waves, which phono3py's mesh samples poorly, gives 7% of the conductivity. In grains of 100 nm, whose walls scatter every phonon, it is 0.88 W/(m K), or 96% as much. That includes 0.44 W/(m K) of tunnelling, which was calculated again with the walls' scattering added to the modes' widths. Of the heat in those grains, tunnelling aside, half is carried below 52 cm⁻¹ and nine tenths below 326, and the lowest three branches carry 63%. With tunnelling, the conductivity within such a grain is 1.06 W/(m K) along a, 0.73 along b and 0.80 along c. Tunnelling isn't calculated again for the mean values without four-phonon scattering and with one isotope of each element, but is held at 0.44 W/(m K).", "By the fitted force constants, the lowest optical mode at Γ is 65 cm⁻¹, with 95% of its kinetic energy on K (72% on K3 and 15% on K1); and the lowest mode of the waves that double the cell, at the zone-boundary point q = (1, 0, 0) ≡ (0, 1, 0), is 6 cm⁻¹, with 63% of its kinetic energy on K (33% on K2 and 21% on K3) and 32% on O (21% on O2 and 11% on O1). Under 40 cm⁻¹ the fit can be off by tens of cm⁻¹, and can hide a weak instability. A mode can be low because its atoms are heavy, so these shares needn't show which atom is held most loosely.", "At 600 K its phonons are strongly damped. Heat then also shifts their frequencies, which is left out, and can change the value by a third or more.", "In its harmonic spectrum, by frozen waves, a mode at Γ or on the zone's boundary is too soft, beside the calculation's noise, to be sure of its frequency or that it's real."]}, "run_times": {"this_property": ["Drawing of randomly displaced supercells: 2 s on 4 vCPUs (AMD EPYC).", "r²SCAN single point, 46 runs: from 8 s (70 atoms, 4 k-points) to 17 s (70 atoms, 9 k-points) on 16 vCPUs (AMD EPYC), summing to 8.1 min.", "r²SCAN single point, 58 runs: from 13 s (42 atoms, 4 k-points) to 24 s (56 atoms, 4 k-points) on 4 vCPUs (AMD EPYC), summing to 18 min.", "r²SCAN DFPT permittivity and Born charges with their ground state (14 atoms, 36 k-points, further k-points of its own for the field's response): 13 s on 16 vCPUs (AMD EPYC).", "phono3py and FourPhonon, phonon Boltzmann transport with three-phonon scattering and randomly sampled four-phonon processes, after a fit of force constants to given forces (14 atoms, 630 three-phonon q-points): 8.4 min on 16 vCPUs (AMD EPYC).", "Together these used 5.7 vCPU-hours."]}}